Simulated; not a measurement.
{"formula": "BaCa2MnSe4", "space_group": "Cmcm", "property": "orbital make-up of the electronic states", "method": {"name": "r²SCAN+rVV10, with Löwdin's projections of the states", "program": "our DFT code", "known_error": "In our tests on 61 crystals, our DFT code and VASP agreed within 0.05 eV on a centre and 1 point on a share nine times in ten, but another choice of orbitals often changes a share by 10 to 60% of itself, and typically moves a centre by 0.1 eV, or by 0.3 for an early metal's d and 0.7 for a metal's p."}, "notes": ["Our DFT code projects the states on free atoms' orbitals, made orthogonal by Löwdin's method, and our own script averages over energy, so counts and shares are approximate.", "A shell's centre is the mean energy of the middle 80% of its filled states, over all its element's atoms, and its marks are the means around their 10% and 90% points. Its count includes its share of the bonds, so a formally empty shell has one too.", "Energies are from the valence-band top, and states are counted down to −12 eV, or −17 for Ba 5p and Se 4p. A shell may have gaps between its marks, so its centre is a mean and needn't be a level. Weight in a distant band can pull a mark far out, and the centre too.", "The shares of the highest filled and the lowest empty state are means over any states that are degenerate with them. Those within 0.3 eV can differ, since a flatter band nearby can outweigh that state.", "The rest of the states lies in shells that aren't named, such as most elements' outer s, or in no orbital, as between the atoms. Most metals' empty p shells aren't projected on, so their neighbours' counts and shares take in part of that weight.", "The empty d shells of Ba and Ca are projected on for the shares, and not for the counts.", "The d shells of Ba and Ca are wide enough to take in part of the neighbours' states, so their weight in the filled states can be too high.", "These states are calculated without spin–orbit coupling, which would split Ba 5p and Se 4p.", "The remaining notes are on the crystal's structure and ground state.", "Without a U, the gap in r²SCAN+rVV10 of a compound with moments on an open d shell can be several times too narrow.", "r²SCAN+rVV10 can choose the wrong magnetic order, or give one to a crystal that really has none."], "values": {"filled_shells": {"Ba 5p": {"electrons_per_atom": 6.0, "centre_eV": -12.65, "lower_mark_eV": -13.3, "upper_mark_eV": -11.7}, "Mn 3d": {"electrons_per_atom": 5.4, "centre_eV": -2.57, "lower_mark_eV": -3.6, "upper_mark_eV": -0.7}, "Se 4p": {"electrons_per_atom": 5.3, "centre_eV": -1.82, "lower_mark_eV": -3.5, "upper_mark_eV": -0.6}}, "shares_within_0.3_eV_of_the_valence_band_top_percent": {"Se 4p": 72, "Mn 3d": 20, "Ca 3d": 4, "Ba 5d": 2, "the rest": 3}, "shares_within_0.3_eV_of_the_conduction_band_bottom_percent": {"Ba 5d": 38, "Mn 3d": 34, "Ca 3d": 13, "Se 4p": 4, "the rest": 11}, "shares_of_the_highest_filled_state_percent": {"Se 4p": 76, "Mn 3d": 17, "Ca 3d": 4, "Ba 5d": 1, "the rest": 2}, "shares_of_the_lowest_empty_state_percent": {"Ba 5d": 45, "Mn 3d": 23, "Ca 3d": 19, "Se 4p": 2, "the rest": 11}}, "structure": {"cell": {"a": 4.242, "b": 14.259, "c": 14.486}, "sites": [["Ba", "4c", 0, 0.1165, 0.25], ["Ca", "8f", 0, 0.3713, 0.0515], ["Mn", "4c", 0, 0.8446, 0.25], ["Se", "4a", 0, 0, 0], ["Se", "4c", 0, 0.4402, 0.25], ["Se", "8f", 0, 0.2643, 0.6176]], "relaxed_in": "r²SCAN+rVV10", "starting_structure": "a calculated one from the Alexandria database"}, "ground_state": {"method": "r²SCAN+rVV10", "program": "our DFT code", "energy_above_hull_meV_per_atom": 34, "magnetic_order": "antiferromagnetic"}, "notes_on_the_results": {"notes": ["The highest energy at which Ba 5p holds most of the states is −12.41 eV, with no empty range between that and the next filled states."]}, "run_times": {"this_property": ["Our DFT code, r²SCAN+rVV10 single point with density of states, 2 runs (32 atoms, 36 k-points, 224-point k-mesh for the density of states, spin-polarised): 5.4 to 7.5 min each on 16 vCPUs (AMD EPYC).", "Of these, the runs added for the analysis of the shells (methods run: r²SCAN+rVV10) used 87 vCPU-minutes.", "Of these, the runs added for the analysis of the band edges (methods run: r²SCAN+rVV10) used 2.0 vCPU-hours.", "A calculation may also rest on runs that weren't added for it."]}}